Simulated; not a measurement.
{"formula": "BaAgMgF7", "space_group": "P2_1/c", "property": "band gap", "method": {"name": "HSE06, without phonons or spin–orbit coupling", "program": "dft", "known_error": "We have no test on such magnets, and in our tests on 44 magnetic insulators of 3d metals HSE06 missed the measured gap by 0.7 eV on average."}, "notes": ["Coordinates of k are in the reciprocal axes of the conventional cell.", "The remaining notes are on the crystal's structure and ground state.", "r²SCAN can choose the wrong magnetic order, or give one to a crystal that really has none."], "values": {"band_gap_eV": 2.88, "gap_type": "indirect, but nearly direct", "valence_top_at": "zone-boundary point k = (0, 0.5, 0)", "conduction_bottom_at": "zone-boundary point k = (0.5, 0.5, 0)", "least_direct_gap_eV": 2.9, "least_direct_gap_at": "zone-boundary point k = (0.5, 0, 0)"}, "structure": {"cell": {"a": 5.609, "b": 10, "c": 9.74, "beta": 92.91}, "sites": [["Ag", "4e", 0.1937, 0.1107, 0.3167], ["Ba", "4e", 0.2677, 0.6779, 0.4973], ["Mg", "4e", 0.3084, 0.1074, 0.6921], ["F", "4e", 0.0214, 0.2119, 0.7529], ["F", "4e", 0.103, 0.0403, 0.1246], ["F", "4e", 0.1351, 0.5493, 0.1205], ["F", "4e", 0.2558, 0.2002, 0.5103], ["F", "4e", 0.3752, 0.561, 0.8778], ["F", "4e", 0.3979, 0.0374, 0.8687], ["F", "4e", 0.4872, 0.2198, 0.2524]], "relaxed_in": "r²SCAN", "starting_structure": "a calculated one from the Materials Project"}, "ground_state": {"method": "r²SCAN", "program": "dft", "energy_above_hull_meV_per_atom": 31, "band_gap_eV": 1.33, "magnetic_order": "antiferromagnetic"}, "run_times": {"this_property": ["HSE06 single point with band energies (40 atoms, 16 k-points, bands at 4 k-points, spin-polarised): 77 s on 32 vCPUs (AMD EPYC)."]}}